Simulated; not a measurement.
{"material": "amorphous Al₄₀Si₃₀Mg₂₃P₇ oxide", "nominal_atomic_percent": {"Al": 15.36, "Mg": 8.83, "O": 61.61, "P": 2.69, "Si": 11.52}, "how_its_cells_were_made": "The learned potential PET-MAD-S 1.6 cooled 6 melts of about 100 atoms (starting temperature 3500 to 4000 K) at 76 to 89 K/ps, with its pressure corrected to DFT's, to 45% of their starting temperature, and then to 300 K in a few ps. VASP, in r²SCAN+rVV10 without spin, then relaxed each glass's atoms and volume at 0 K. Springs kept the hot anions from pairing. So fast a quench leaves more disorder than a real glass has, and the composition may really crystallise or unmix.", "cell": "Number 4 of 6. One cell's values scatter about the glass's.", "atoms_in_the_cell": {"Al": 15, "Mg": 8, "O": 60, "P": 3, "Si": 11}, "structure": {"method": "A learned potential's quench, last relaxed in r²SCAN+rVV10 by our DFT code.", "cubic_cell_side_angstrom": 10.362, "positions_angstrom": {"Al": [[9.77, 0.91, 10.2], [8.98, 1.54, 5.63], [7.56, 5.05, 1.93], [7.05, 5.55, 7.49], [10.16, 5.76, 0.78], [0.38, 6.31, 8.41], [3.53, 7.93, 2.45], [2.19, 5.09, 2.77], [10.32, 3.57, 3.17], [2.89, 7.04, 5.19], [6.47, 9.33, 1.45], [4.74, 9.98, 9.24], [10.28, 9.07, 8.42], [0.69, 0.36, 3.67], [7.94, 7.15, 9.83]], "Mg": [[8.79, 8.08, 2.55], [5.65, 8.0, 7.09], [6.17, 1.9, 4.46], [5.44, 1.89, 0.89], [0.66, 3.4, 8.77], [2.42, 2.21, 2.59], [7.62, 6.75, 4.84], [1.75, 4.04, 5.67]], "O": [[5.84, 5.8, 6.24], [2.81, 6.57, 3.39], [2.87, 0.41, 6.11], [5.14, 8.75, 2.6], [8.36, 5.63, 6.29], [0.57, 5.19, 9.73], [4.62, 4.02, 7.58], [7.6, 8.26, 0.74], [9.35, 7.71, 4.46], [4.89, 4.9, 10.0], [2.34, 8.74, 1.47], [0.44, 1.93, 2.8], [0.33, 1.17, 5.36], [0.8, 0.15, 7.79], [2.07, 3.7, 3.77], [7.53, 4.23, 8.46], [1.59, 2.6, 7.04], [6.8, 6.95, 8.47], [9.46, 7.4, 8.97], [3.34, 4.61, 1.54], [1.07, 1.79, 10.08], [7.83, 0.45, 6.34], [8.89, 3.0, 6.55], [8.64, 1.08, 1.23], [6.94, 1.79, 8.42], [6.88, 3.02, 0.16], [0.55, 4.89, 2.11], [6.06, 9.78, 8.0], [8.57, 3.58, 2.4], [3.47, 1.94, 1.02], [0.28, 9.62, 10.23], [6.29, 8.21, 5.19], [2.54, 0.56, 3.57], [5.26, 3.41, 5.1], [8.39, 5.66, 0.47], [2.76, 3.42, 9.33], [5.08, 0.16, 4.56], [4.39, 6.83, 1.2], [3.43, 8.61, 4.38], [0.29, 4.93, 7.24], [1.15, 6.99, 5.61], [0.02, 7.4, 1.33], [5.8, 4.81, 1.9], [9.82, 8.48, 6.73], [8.29, 1.68, 4.05], [0.9, 9.27, 4.78], [1.44, 7.79, 8.37], [10.35, 9.63, 2.45], [7.77, 6.35, 3.01], [3.01, 5.92, 8.55], [4.03, 8.4, 9.12], [3.66, 7.69, 6.73], [7.29, 9.57, 3.08], [3.54, 0.87, 9.03], [8.72, 10.24, 8.82], [6.41, 1.9, 2.52], [9.14, 2.56, 9.38], [10.18, 4.31, 4.77], [5.63, 0.0, 0.34], [3.32, 5.28, 5.66]], "P": [[0.11, 8.13, 5.4], [4.61, 5.34, 1.12], [7.64, 2.92, 9.23]], "Si": [[5.97, 9.2, 3.98], [7.44, 0.3, 7.89], [3.41, 10.2, 4.71], [2.69, 1.86, 9.96], [3.79, 4.55, 8.84], [3.04, 7.53, 8.23], [9.46, 4.45, 6.2], [0.76, 8.86, 1.25], [1.43, 1.04, 6.65], [8.04, 1.96, 2.43], [4.76, 4.58, 6.02]]}}, "density": {"method": "The volume that VASP's r²SCAN+rVV10 gave after the learned potential's quench.", "known_error": "It was 4% from the measured density (root mean square) in 45 oxide glasses and dense films.", "g_per_cm3": 2.93}, "thermal_conductivity": {"method": "Calculated by the harmonic theory of Allen and Feldman, in r²SCAN+rVV10 without spin, by our plane-wave PAW DFT code. That relaxed the cell's atoms again at its volume, to 0.003 eV/Å, and found its force constants by perturbation theory, at 500 eV and Γ. They were interpolated to 4×4×4 wavevectors, with the long-ranged forces of the Born charges. A mode's diffusivity sums its couplings to the others by the heat flux, and we gave that sum's delta function a Gaussian's standard deviation of 1.5 meV, which is four spacings of the lower half of the modes. The modes have Bose–Einstein statistics, and the structure is frozen at every temperature. Anharmonicity, the long free paths of sound waves, any electrons' heat and a film's interfaces are left out.", "known_error": "It usually reads low, and it failed its check on films. For about 55 bulk oxide glasses at room temperature, it gave a median 0.8 of the measured value, and 0.65 to 1.1 for eight in ten. About a quarter of those were measured as diffusivities, which we multiplied by our own heat capacities. For 19 oxide and nitride films the median was 0.8 too, but that range was 0.5 to 1.6, and it predicted the changes between one laboratory's films no better than assuming none. In–Zn and In–Ga–Zn oxides read 0.45 to 0.75, and no oxide of Hf or Zr could be checked. Other temperatures are nearly unchecked, and the cold values can be much lower still, as Si₃N₄'s was at 100 K.", "at_300_k_w_per_m_k": 1.22, "along_x_y_and_z_at_300_k_w_per_m_k": [1.14, 1.24, 1.27], "by_temperature_w_per_m_k": {"100 K": 0.53, "150 K": 0.797, "200 K": 0.986, "250 K": 1.12, "300 K": 1.22, "400 K": 1.34, "500 K": 1.42, "600 K": 1.46}}, "dielectric_response": {"method": "Perturbation theory in r²SCAN+rVV10 by our DFT code, on a shifted 2×2×2 mesh, with the ions' part from the harmonic modes at Γ. One soft mode can dominate that part in a cell.", "known_error": "These weren't themselves checked against measurements. In 356 oxide cells both constants were a median 2% above those of a method in VASP, whose static constant erred by about 25% against measured oxides. That one was 1.6 to 1.8 times too high for five of nine films with much La or Zr, and only 0.4 to 0.6 of the four highest measured constants, those of Nb₂O₅, SrTa₂O₆, LaLuO₃ and a bismuth borate.", "electronic_dielectric_constant": 2.62, "static_dielectric_constant": 6.88, "mean_born_charges_e": {"Al": 2.79, "Mg": 2.06, "O": -1.73, "P": 3.51, "Si": 3.16}}, "run_times": ["r²SCAN+rVV10 relaxation, perturbation theory with a field and Allen–Feldman sums in our DFT code (97 atoms): 394 s on 16 vCPUs (AMD EPYC)."]}